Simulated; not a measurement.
{"formula": "CoAgSn4", "space_group": "C2/c", "property": "magnetic ground state among collinear orders", "method": {"name": "r²SCAN", "program": "dft", "known_error": "On metals of V to Ni other than oxides and halides in our tests, it told rightly whether a magnet has a net moment or is an antiferromagnet in 82 of 96, made strong magnets' net moments 14% too large on average, and gave moments to 13 of 22 that have no magnetic order. Its competing phases and elements may have used any of our builds. Put on one zero, their energies agreed within 0.13 meV per atom in nine of ten, but about one magnetic run in fifty ended in another state."}, "notes": ["The moments are spins alone, and a site's is that within a sphere whose radius is about 0.4 of its atom's shortest bond.", "The values with spin–orbit coupling rest on a further run, with no atom moved and the spins started along c. All the others leave it out.", "Moments that are too large can reverse the polarisation's sign, as they do in iron.", "r²SCAN puts the magnetic metals Cr, Fe and Co too low in energy beside many of their compounds, so one that has been made can seem unstable, most of all where that element is among its competing phases. r²SCAN puts grey tin, the reference for Sn, about 0.1 eV per atom too far below white tin, the metal (against the real difference in Mehl et al., arXiv:2010.07168). So a metal's formation energy can be about 0.1 eV too high for each Sn atom, as our fit to measured intermetallics also finds, with a wide scatter. That changes its energy above the hull only where elemental Sn is a competing phase.", "In our tests r²SCAN made most magnetic metals' net moments too large, a few by over half. A weak moment can be several times too large, and even a large one may not be real."], "caution": "Some of these results are doubtful; see the notes after them.", "structure": {"cell": {"a": 8.674, "b": 14.948, "c": 5.485, "beta": 128.13}, "sites": [["Co", "4e", 0, -0.0105, 0.25], ["Ag", "4e", 0, 0.3019, 0.25], ["Sn", "8f", 0.1335, 0.1447, 0.6188], ["Sn", "8f", 0.1912, 0.4409, 0.6961]], "relaxed_in": "r²SCAN", "starting_structure": "a calculated one from the Alexandria database"}, "values": {"magnetic_order": "ferromagnetic", "kind_of_order_is_decided_in_this_method": false, "net_moment_μB_per_formula_unit": 0.78, "magnetisation_T": 0.065, "site_moments_μB": {"Co": 0.83}, "spin_polarisation_at_fermi_level_percent": -15, "with_spin_orbit": {"sizes_of_spin_moments_μB": {"Co": 0.84}, "net_spin_moment_μB_per_formula_unit": 0.85}, "without_it_on_the_same_k_points": {"sizes_of_spin_moments_μB": {"Co": 0.84}, "net_spin_moment_μB_per_formula_unit": 0.85}, "list_of_orders": [{"order": "spins opposed in none of the Co–Co pairs at 2.76 Å, none at 6.82 Å and all at 7.93 Å", "energy_meV_per_magnetic_atom": -0.9}, {"order": "parallel spins", "energy_meV_per_magnetic_atom": 0}, {"order": "spins opposed in none of the Co–Co pairs at 2.76 Å, all at 6.82 Å and half at 7.93 Å", "energy_meV_per_magnetic_atom": 6.8}, {"order": "spins opposed in half of the Co–Co pairs at 2.76 Å, none at 6.82 Å and none at 7.93 Å (0.6 μB on Co)", "energy_meV_per_magnetic_atom": 51}, {"order": "spins opposed in all of the Co–Co pairs at 2.76 Å, all at 6.82 Å and half at 7.93 Å", "energy_meV_per_magnetic_atom": 53}]}, "ground_state": {"method": "r²SCAN", "program": "dft", "energy_above_hull_meV_per_atom": 149}, "notes_on_the_results": {"notes": ["By their coarse meshes of k-points, the list's energies can be several meV off.", "The polarisation is averaged over about 0.1 eV, and is negative since it favours the minority spin.", "The crystal's relaxation moved far from the starting structure.", "The magnetic order is undecided, since the lowest states are too close to rank with confidence. One of them has opposed spins and no net moment, and the values are for another.", "This is the lowest state found from 15 collinear starts. The list's distances and energies, per Co, are from rougher runs with fewer k-points, on the structure relaxed from parallel spins. With the full k-points, and relaxed only where that promised a gain, the best other state lies 1.0 meV per Co higher. The list leaves out further states, from +53 up."]}}